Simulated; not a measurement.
{"formula": "La2Pt6P", "space_group": "C2/m", "property": "electric field gradients and quadrupole couplings", "method": {"name": "r²SCAN", "program": "dft", "known_error": "In our tests on 74 crystals, 83 quadrupole couplings of various elements lay typically 10% from the measured ones, and within 25% four times in five, though small ones can be far off."}, "notes": ["The gradients are for atoms at rest. Vzz is the tensor's principal value of largest size. A coupling is the size of eQVzz/h, for the isotope's tabulated quadrupole moment Q (Stone, IAEA, INDC(NDS)-0833, 2021). A site's number counts its element's sites in the structure's order.", "Spin–orbit coupling is left out, which can move the gradients at and beside Pt. In our tests it moved some heavy elements' by next to nothing, and Bi's in Bi₂Se₃ by over half."], "caution": "Some of these results are doubtful; see the notes after them.", "values": {"sites": {"La": {"Vzz_1e21_V_per_m2": -1.14, "asymmetry": 0.42, "Vzz_axis": "along b", "isotope": "139La", "quadrupole_coupling_size_MHz": 5.69, "highest_NQR_line_MHz": 1.2}, "Pt1": {"Vzz_1e21_V_per_m2": null}, "Pt2": {"Vzz_1e21_V_per_m2": null}, "P": {"Vzz_1e21_V_per_m2": -1.21, "asymmetry": 0.82}}}, "structure": {"cell": {"a": 9.88, "b": 5.698, "c": 6.156, "beta": 104.18}, "sites": [["La", "4i", 0.3633, 0, 0.1577], ["Pt", "4i", 0.1193, 0, 0.703], ["Pt", "8j", 0.1384, 0.2495, 0.3078], ["P", "2a", 0, 0, 0]], "relaxed_in": "r²SCAN", "starting_structure": "a calculated one from the Alexandria database"}, "ground_state": {"method": "r²SCAN", "program": "dft", "energy_above_hull_meV_per_atom": 113, "magnetic_order": "none"}, "notes_on_the_results": {"notes": ["In 10²¹ V/m², Vzz comes out as +17.6 (asymmetry 0.48) at Pt1 and +22.9 (asymmetry 0.46) at Pt2. That isn't given as a value, since it's what is left of large parts that cancel, on which our codes have disagreed.", "At P, a coarser mesh of k-points may change the gradient by up to a quarter, or by 0.04 × 10²¹ V/m² where it is small.", "Where the asymmetry is near 1, Vzz's sign and axis say little."]}, "run_times": {"this_property": ["r²SCAN single point with electric field gradients, 2 runs (9 atoms): 13 s (1,089 k-points) and 51 s (2,475 k-points) on 16 vCPUs."]}}